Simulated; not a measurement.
{"formula": "KIrTeO6", "space_group": "Imma", "property": "orbital make-up of the electronic states", "method": {"name": "r²SCAN, with Löwdin's projections of the states", "program": "our DFT code", "known_error": "In our tests on 61 crystals, our DFT code and VASP agreed within 0.05 eV on a centre and 1 point on a share nine times in ten, but another choice of orbitals often changes a share by 10 to 60% of itself, and typically moves a centre by 0.1 eV, or by 0.3 for an early metal's d and 0.7 for a metal's p."}, "notes": ["Our DFT code projects the states on free atoms' orbitals, made orthogonal by Löwdin's method, and our own script averages over energy, so counts and shares are approximate.", "A shell's centre is the mean energy of the middle 80% of its filled states, over all its element's atoms, and its marks are the means around their 10% and 90% points. Its count includes its share of the bonds, so a formally empty shell has one too.", "What a shell has below the lowest energy that is counted, as in the 2s bands of N, O and F, is left out, so its count can be short.", "Energies are from the valence-band top, and states are counted down to −12 eV, or −17 for K 3p and Te 5s. A shell may have gaps between its marks, so its centre is a mean and needn't be a level. Weight in a distant band can pull a mark far out, and the centre too.", "The shares of the highest filled and the lowest empty state are means over any states that are degenerate with them. Those within 0.3 eV can differ, since a flatter band nearby can outweigh that state.", "The rest of the states lies in shells that aren't named, such as most elements' outer s, or in no orbital, as between the atoms. Most metals' empty p shells aren't projected on, so their neighbours' counts and shares take in part of that weight.", "These states are calculated without spin–orbit coupling, which would split Ir 5d and Te 5p.", "The remaining notes are on the crystal's structure and ground state.", "The magnetic orders were compared without spin–orbit coupling, which is strong on Ir, and can change which is lowest.", "r²SCAN can choose the wrong magnetic order, or give one to a crystal that really has none."], "caution": "The crystal's structure or ground state is in some doubt; see the notes after the results.", "values": {"filled_shells": {"K 3p": {"electrons_per_atom": 6.0, "centre_eV": -12.53, "lower_mark_eV": -12.6, "upper_mark_eV": -12.5}, "Ir 5d": {"electrons_per_atom": 6.3, "centre_eV": -4.25, "lower_mark_eV": -7.8, "upper_mark_eV": -0.4}, "Te 5s": {"electrons_per_atom": 0.7, "centre_eV": -10.69, "lower_mark_eV": -11.9, "upper_mark_eV": -4.8}, "Te 5p": {"electrons_per_atom": 1.3, "centre_eV": -6.73, "lower_mark_eV": -8.8, "upper_mark_eV": -3.3}, "O 2p": {"electrons_per_atom": 4.9, "centre_eV": -3.69, "lower_mark_eV": -7.4, "upper_mark_eV": -1.3}}, "shares_within_0.3_eV_of_the_valence_band_top_percent": {"O 2p": 49, "Ir 5d": 47, "Te 5s": 1, "Te 5p": 1, "the rest": 3}, "shares_within_0.3_eV_of_the_conduction_band_bottom_percent": {"Ir 5d": 54, "O 2p": 41, "Te 5p": 1, "Te 5s": 1, "the rest": 4}, "shares_of_the_highest_filled_state_percent": {"O 2p": 48, "Ir 5d": 48, "Te 5p": 1, "the rest": 3}, "shares_of_the_lowest_empty_state_percent": {"Ir 5d": 57, "O 2p": 37, "Te 5s": 1, "Te 5p": 1, "the rest": 5}}, "structure": {"cell": {"a": 7.024, "b": 7.219, "c": 10.05}, "sites": [["K", "4e", 0, 0.25, 0.6255], ["Ir", "4c", 0.25, 0.25, 0.25], ["Te", "4a", 0, 0, 0], ["O", "4e", 0, 0.25, 0.3217], ["O", "4e", 0, 0.25, 0.9291], ["O", "16j", 0.2009, 0.0462, 0.1249]], "relaxed_in": "r²SCAN", "starting_structure": "a calculated one from the Alexandria database"}, "ground_state": {"method": "r²SCAN", "program": "our DFT code", "energy_above_hull_meV_per_atom": 6, "magnetic_order": "antiferromagnetic"}, "notes_on_the_results": {"notes": ["The highest energy at which K 3p holds most of the states is −12.48 eV, and the next band begins 0.35 eV above that.", "The remaining notes are on the crystal's structure and ground state.", "The ground state's band edges weren't searched for again with spin–orbit coupling, so its gap with that may be too wide.", "Without a U, the gap in r²SCAN of a compound with moments on an open d shell can be several times too narrow.", "By the formula's charges, its Ir has four 5d electrons, and in an octahedron spin–orbit coupling usually leaves such an ion with no moment (J = 0). So the real crystal may well have no moments on Ir, and no order of them. In our tests K₂OsBr₆ and Ba₂YIrO₆ kept their moments even with the coupling, though both are really non-magnetic (Warzanowski et al., doi:10.1103/PhysRevB.108.125120, 2023; and Hammerath et al., arXiv:1707.06027, 2017)."]}, "run_times": {"this_property": ["Our DFT code, r²SCAN single point with density of states (36 atoms, 48 k-points, 384-point k-mesh for the density of states, spin-polarised): 6.0 min on 16 vCPUs (Intel Xeon)."]}}